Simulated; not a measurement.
{"formula": "ZrSnSeS3", "space_group": "Pmn2_1", "property": "effective masses", "method": {"name": "r²SCAN+rVV10 without spin–orbit coupling or phonons, as the bare bands' conductivity masses, averaged over each edge's carriers at 300 K", "program": "The DFT code and BoltzTraP2 26.3.1"}, "notes": ["The layers lie in the ab plane.", "A carrier's mass is the harmonic mean over directions.", "The distance to the next band is the least at one k-point, among the states within 0.1 eV of the edge.", "Spin–orbit coupling on its heavy atoms can change the masses markedly.", "Coordinates of k are in the reciprocal axes of the conventional cell."], "caution": "Some of these results are doubtful; see the notes after them.", "structure": {"cell": {"a": 3.7, "b": 6.507, "c": 12.041}, "sites": [["Zr", "2a", 0, 0.0716, 0], ["Sn", "2a", 0, 0.4187, 0.4822], ["Se", "2a", 0, 0.4083, 0.8558], ["S", "2a", 0, 0.0767, 0.3732], ["S", "2a", 0, 0.7301, 0.1083], ["S", "2a", 0, 0.7543, 0.6104]], "relaxed_in": "r²SCAN+rVV10", "starting_structure": "a calculated one from the Open Quantum Materials Database"}, "values": {"electron_mass_mₑ": 0.54, "electron_masses_by_direction_mₑ": {"along b": 0.29, "along a": 0.49, "along c": 8.4}, "electron_mass_within_layers_mₑ": 0.36, "electron_density_of_states_mass_mₑ": 1.8, "effective_density_of_conduction_states_at_300_K_per_cm3": 6.3e+19, "conduction_bottom_at": "zone-boundary point k = (0.5, 0.5, 0.5)", "distance_to_the_next_conduction_band_eV": 0.0, "hole_mass_mₑ": 1.0, "hole_masses_by_direction_mₑ": {"along c": 0.44, "along a": 2.9, "along b": 3.5}, "hole_mass_within_layers_mₑ": 3.2, "hole_density_of_states_mass_mₑ": 2.7, "effective_density_of_valence_states_at_300_K_per_cm3": 1.1e+20, "valence_top_at": "near k = (0, 0.11, 0)", "distance_to_the_next_valence_band_eV": 0.04}, "ground_state": {"method": "r²SCAN+rVV10", "program": "dft", "energy_above_hull_meV_per_atom": 79, "magnetic_order": "none"}, "notes_on_the_results": {"notes": ["Two bands meet at the conduction bottom, to within 5 meV.", "HSE06 puts the conduction bottom near k = (0.46, 0.5, 0), so the electrons' masses may differ from these.", "The gap of these bands, 0.32 eV, is well under HSE06's with spin–orbit coupling, 0.73, so a light band's mass is probably too light.", "The remaining notes are on the crystal's structure and ground state.", "In r²SCAN+rVV10, a gap as narrow as this crystal's is often half the real one, or less."], "on_the_method": {"known_error": "These bands' gap is far from HSE06's, which our tests don't cover, and a light band's mass can then be off by a factor of two or more."}}, "run_times": {"this_property": ["r²SCAN+rVV10 single point with band energies, 6 runs (12 atoms, 80 k-points): from 11 s (bands at 45 k-points) to 28 s (bands at 320 k-points) on 16 vCPUs (AMD EPYC), summing to 2.0 min.", "r²SCAN+rVV10 single point with band energies (12 atoms, 80 k-points, bands at 2 k-points): 17 s on 4 vCPUs (AMD EPYC).", "BoltzTraP2, band interpolation and Boltzmann transport (12 atoms, 7 bands, 722 irreducible k-points): 17 s on 4 vCPUs (AMD EPYC).", "Together these used 35 vCPU-minutes."]}}